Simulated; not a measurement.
{"material": "Fddd TiGe₂(111) on P-31m Ta₂N(10-10)", "family": "joints between two conductors", "design": {"substrate": "Ta2N", "film": "TiGe2", "fit": 1}, "method": "One abrupt interface between two stoichiometric slabs in vacuum, at 0 K, with the film strained to the substrate. Indices are on the axes of each space group's standard setting. Each crystal was relaxed beforehand in r²SCAN+rVV10 in VASP. The learned potential PET-MAD ranked its faces and endings, and with D3 chose the arrangement, and but for magnetic metals and some other magnets set the film's thinning and inner displacements and each slab's far face, which DFT holds as they are. r²SCAN+rVV10 in our DFT code (PAW, 480 eV, dipole correction) relaxed up to 6 Å on each side of the interface, and the same atoms of each slab alone, for up to three pairs of endings. The values are those of the pair with the highest work of separation less the cost of its two cuts, which is the potential's less what the bare slabs gain in DFT.", "check_against_measurements": {"summary": "The works were compared with published values for 30 pairs. The 6 pairs of solid elements, whose values rest on estimated surface energies, were 0.27 J/m² off (root mean square), but the 24 of a metal on a carbide, nitride or boride, mostly measured as liquid drops and then raised by 28% (the median by which the solid metals' calculated surface energies exceed their liquids' measured surface tensions), were 1.3 J/m² too high on average, and their differences hardly beat predicting none (1.15 against 1.26 J/m²). The work functions of 41 faces, nearly all of elements, were 0.31 eV off, and 0.11 eV too low on average. Works between other compounds, and the distance, are unchecked. About a fifth of the library was added after this comparison: most of its magnets, ordered alloys and semimetals, every crystal of over 24 atoms, and those with Pr, Nd or a noble gas.", "properties": {"work of separation": {"bar": "missed, with an error in a change of 1.18 J/m², against a bar of 0.45 and 1.44 for predicting no change", "least_change_taken_as_resolved": "1.45 J/m²"}, "contact potential": {"bar": "missed, with an error in a change of 0.41 eV, against a bar of 0.30 and 0.82 for predicting no change", "least_change_taken_as_resolved": "0.45 eV"}}}, "warnings": ["Nothing tests how far the two crystals would react in time, or whether this interface could be grown. Other faces, endings or oxygen contents can give very different values."], "caution": "Some of these results are doubtful; see the notes after them.", "substrate": {"formula": "Ta2N", "space_group": "P-31m", "lattice_lengths_A": [5.279, 5.279, 4.923], "face": "(10-10)", "cells_in_the_ending": 1, "outer_planes_before_relaxing": "Ta₂N, Ta₂N at 1.5 Å", "on_the_relaxed_bare_face": "each element's outermost atom lies at a depth of 0.0 Å for N and 0.1 Å for Ta", "bare_work_function_eV": 4.27}, "film": {"formula": "TiGe2", "space_group": "Fddd", "lattice_lengths_A": [5.016, 8.589, 8.74], "face": "(111)", "cells_in_the_ending": 1, "outer_planes_before_relaxing": "Ge, Ge at 1.0 Å, Ti at 1.3 Å, Ti at 2.3 Å", "on_the_relaxed_bare_face": "each element's outermost atom lies at a depth of 0.0 Å for Ge and 1.0 Å for Ti", "note": "The lattice lengths are the unstrained crystal's, and the bare levels the strained film's.", "bare_work_function_eV": 4.49}, "fit": "4 cells of TiGe₂(111) on 4 of Ta₂N(10-10), with [10-1] along [1-210], in 104.0 Å² and 180 atoms; the film is strained by +4.8% and +2.3% in the plane and −1.7% along its normal", "values": {"work_of_separation_J_per_m2": 3.18, "shortest_distance_across_A": 2.16, "contact_potential_eV": 0.23}, "standard_errors": {}, "definitions": {"work_of_separation_J_per_m2": "The energy to part the interface into two relaxed slabs, with the film still strained.", "shortest_distance_across_A": "The shortest distance between an atom of the substrate and one of the film.", "contact_potential_eV": "The film's work function less the substrate's, on the bare faces that join."}, "search": ["the learned potential PET-MAD, with D3's dispersion, relaxed 32 placings, and has a work of separation of 3.26 J/m² for this one", "Ta₂N ends, before relaxing and in one cell of its face, in Ta₂N, Ta₂N at 1.5 Å", "TiGe₂ ends, before relaxing and in one cell of its face, in Ge, Ge at 1.0 Å, Ti at 1.3 Å, Ti at 2.3 Å"], "other_endings": [], "bonding": "shortest distance across 2.16 Å (Ti–N, the film's atom first); contacts within 1.17 times their covalent radii and 0.7 Å of both atoms' shortest: Ti–N 2.9 per nm² at 2.16–2.30 Å, Ge–N 1.0 per nm² at 2.21 Å, Ge–Ta 17.3 per nm² at 2.49–3.24 Å, Ti–Ta 2.9 per nm² at 2.82–3.06 Å", "structure": {"cell_A": [[0.0, 5.279, 0.0], [-19.693, 0.0, 0.0], [0.0, 0.0, 38.4]], "symbols": "Ta Ta N Ta Ta N Ta Ta N Ta Ta N Ta Ta N Ta Ta N Ta Ta N Ta Ta N Ta Ta N Ta Ta N Ta Ta N Ta Ta N Ta Ta N Ta Ta N Ta Ta N Ta Ta N Ta Ta N Ta Ta N Ta Ta N Ta Ta N Ta Ta N Ta Ta N Ta Ta N Ta Ta N Ta Ta N Ta Ta N Ta Ta N Ta Ta N Ta Ta N Ta Ta N Ta Ta N Ta Ta N Ta Ta N Ta Ta N Ta Ta N Ta Ta N Ge Ge Ti Ti Ge Ge Ge Ge Ti Ti Ge Ge Ge Ge Ti Ti Ge Ge Ge Ge Ti Ti Ge Ge Ge Ge Ti Ti Ge Ge Ge Ge Ti Ti Ge Ge Ge Ge Ti Ti Ge Ge Ge Ge Ti Ti Ge Ge Ge Ge Ti Ti Ge Ge Ge Ge Ti Ti Ge Ge Ge Ge Ti Ti Ge Ge Ge Ge Ti Ti Ge Ge", "substrate_atoms": 108, "positions_from_the_learned_potential_A": [[-13.35, 4.35, 7.25], [-11.28, 0.93, 7.26], [-12.31, 2.64, 7.11], [-11.06, 3.54, 8.63], [-13.56, 1.74, 8.64], [-14.77, 0.0, 8.57], [-11.06, 0.86, 10.17], [-13.56, 4.42, 10.17], [-12.31, 2.64, 10.16], [-13.55, 1.77, 11.69], [-11.07, 3.51, 11.69], [-12.31, 5.28, 11.69], [-11.06, 0.88, 13.22], [-13.56, 4.4, 13.22], [-14.77, 2.64, 13.22], [-11.06, 3.52, 14.73], [-13.56, 1.76, 14.73], [-12.31, 0.0, 14.72], [-13.55, 4.39, 16.24], [-11.1, 0.9, 16.24], [-12.31, 2.66, 16.26], [-11.04, 3.58, 17.78], [-13.57, 1.74, 17.77], [-14.74, 5.22, 17.77], [-11.15, 0.93, 19.34], [-13.36, 4.42, 19.27], [-12.31, 2.63, 19.2], [-8.42, 4.35, 7.25], [-6.36, 0.93, 7.26], [-7.39, 2.64, 7.11], [-6.13, 3.54, 8.63], [-8.64, 1.74, 8.64], [-9.85, 0.0, 8.57], [-6.14, 0.86, 10.17], [-8.64, 4.42, 10.17], [-7.38, 2.64, 10.16], [-8.63, 1.77, 11.69], [-6.14, 3.51, 11.69], [-7.38, 5.28, 11.69], [-6.14, 0.88, 13.22], [-8.63, 4.4, 13.22], [-9.85, 2.64, 13.22], [-6.12, 3.52, 14.76], [-8.6, 1.78, 14.72], [-7.34, 0.02, 14.73], [-8.65, 4.44, 16.17], [-6.16, 0.88, 16.33], [-7.35, 2.69, 16.28], [-6.11, 3.57, 17.86], [-8.68, 1.86, 17.71], [-9.9, 0.11, 17.73], [-6.39, 1.01, 19.37], [-8.49, 4.54, 19.01], [-7.51, 2.76, 19.27], [-3.5, 4.35, 7.25], [-1.43, 0.93, 7.26], [-2.46, 2.64, 7.11], [-1.21, 3.54, 8.63], [-3.71, 1.74, 8.64], [-4.92, 0.0, 8.57], [-1.22, 0.86, 10.17], [-3.71, 4.42, 10.17], [-2.46, 2.64, 10.16], [-3.7, 1.77, 11.69], [-1.22, 3.51, 11.69], [-2.46, 5.28, 11.69], [-1.21, 0.88, 13.22], [-3.71, 4.4, 13.22], [-4.92, 2.64, 13.22], [-1.23, 3.5, 14.75], [-3.7, 1.76, 14.75], [-2.46, 0.0, 14.74], [-3.72, 4.41, 16.26], [-1.21, 0.84, 16.28], [-2.46, 2.62, 16.29], [-1.18, 3.48, 17.79], [-3.74, 1.76, 17.8], [-4.96, 0.06, 17.93], [-1.43, 0.82, 19.28], [-3.53, 4.38, 19.15], [-2.44, 2.61, 19.27], [-18.27, 4.35, 7.25], [-16.2, 0.93, 7.26], [-17.23, 2.64, 7.11], [-15.98, 3.54, 8.63], [-18.48, 1.74, 8.64], [-0.0, 0.0, 8.57], [-15.99, 0.86, 10.17], [-18.48, 4.42, 10.17], [-17.23, 2.64, 10.16], [-18.47, 1.77, 11.69], [-15.99, 3.51, 11.69], [-17.23, 5.28, 11.69], [-15.98, 0.88, 13.22], [-18.48, 4.4, 13.22], [0.0, 2.64, 13.22], [-16.01, 3.5, 14.73], [-18.49, 1.75, 14.76], [-17.26, 5.27, 14.74], [-18.45, 4.39, 16.33], [-15.97, 0.86, 16.2], [-17.25, 2.6, 16.29], [-15.94, 3.45, 17.76], [-18.49, 1.69, 17.84], [-19.69, 5.22, 17.91], [-16.14, 0.79, 19.09], [-18.36, 4.24, 19.38], [-17.1, 2.57, 19.29], [-6.77, 0.68, 31.29], [-8.82, 4.06, 30.63], [-9.24, 1.45, 30.28], [-6.4, 2.82, 29.35], [-7.02, 0.14, 28.9], [-8.98, 2.81, 28.08], [-9.59, 0.17, 27.79], [-6.63, 1.51, 26.78], [-7.26, 4.12, 26.53], [-9.23, 1.39, 25.49], [-9.73, 3.99, 25.28], [-6.88, 0.06, 24.25], [-7.56, 2.56, 23.79], [-9.6, 5.19, 23.05], [-10.14, 2.51, 22.75], [-7.38, 3.49, 21.36], [-8.46, 0.98, 21.09], [-10.29, 4.0, 20.69], [-11.69, 2.0, 31.29], [-13.75, 0.1, 30.63], [-14.17, 2.77, 30.28], [-11.32, 4.14, 29.35], [-11.95, 1.46, 28.9], [-13.9, 4.13, 28.08], [-14.52, 1.49, 27.79], [-11.56, 2.83, 26.78], [-12.19, 0.16, 26.53], [-14.21, 2.85, 25.57], [-14.86, 0.18, 25.31], [-11.81, 1.33, 24.31], [-12.42, 3.98, 24.09], [-14.35, 1.5, 23.28], [-14.9, 4.09, 22.95], [-12.23, 0.02, 21.94], [-12.53, 2.65, 21.35], [-14.48, 0.84, 20.96], [-16.61, 3.32, 31.29], [-18.67, 1.42, 30.63], [-19.09, 4.09, 30.28], [-16.25, 0.18, 29.35], [-16.87, 2.78, 28.9], [-18.83, 0.17, 28.08], [-19.44, 2.81, 27.79], [-16.48, 4.15, 26.78], [-17.11, 1.48, 26.53], [-19.09, 4.21, 25.48], [-0.06, 1.56, 25.16], [-16.83, 2.87, 24.25], [-17.43, 0.32, 23.87], [-19.42, 2.98, 22.99], [-0.36, 0.28, 22.65], [-16.98, 2.09, 21.58], [-16.86, 4.7, 21.41], [-19.34, 1.96, 20.66], [-1.84, 4.64, 31.29], [-3.9, 2.74, 30.63], [-4.32, 0.13, 30.28], [-1.48, 1.5, 29.35], [-2.1, 4.1, 28.9], [-4.06, 1.49, 28.08], [-4.67, 4.13, 27.79], [-1.71, 0.19, 26.78], [-2.34, 2.8, 26.53], [-4.32, 0.16, 25.48], [-4.9, 2.78, 25.19], [-2.02, 4.19, 24.25], [-2.59, 1.54, 23.88], [-4.74, 4.1, 22.9], [-5.15, 1.41, 22.74], [-2.22, 2.85, 21.44], [-2.87, 0.19, 21.47], [-4.87, 2.74, 20.59]], "relaxed_positions_A": [[-13.35, 4.35, 7.25], [-11.28, 0.93, 7.26], [-12.31, 2.64, 7.11], [-11.06, 3.54, 8.63], [-13.56, 1.74, 8.64], [-14.77, 0.0, 8.57], [-11.06, 0.86, 10.17], [-13.56, 4.42, 10.17], [-12.31, 2.64, 10.16], [-13.55, 1.77, 11.69], [-11.07, 3.51, 11.69], [-12.31, 5.28, 11.69], [-11.06, 0.88, 13.22], [-13.56, 4.4, 13.22], [-14.77, 2.64, 13.22], [-11.06, 3.52, 14.72], [-13.55, 1.76, 14.72], [-12.31, -0.0, 14.72], [-13.55, 4.4, 16.24], [-11.08, 0.88, 16.25], [-12.31, 2.64, 16.24], [-11.06, 3.53, 17.77], [-13.58, 1.76, 17.75], [-14.72, 5.24, 17.79], [-11.25, 0.87, 19.31], [-13.37, 4.4, 19.27], [-12.35, 2.61, 19.19], [-8.42, 4.35, 7.25], [-6.36, 0.93, 7.26], [-7.39, 2.64, 7.11], [-6.13, 3.54, 8.63], [-8.64, 1.74, 8.64], [-9.85, 0.0, 8.57], [-6.14, 0.86, 10.17], [-8.64, 4.42, 10.17], [-7.38, 2.64, 10.16], [-8.63, 1.77, 11.69], [-6.14, 3.51, 11.69], [-7.38, 5.28, 11.69], [-6.14, 0.88, 13.22], [-8.63, 4.4, 13.22], [-9.85, 2.64, 13.22], [-6.13, 3.53, 14.76], [-8.61, 1.77, 14.73], [-7.36, 0.01, 14.74], [-8.66, 4.43, 16.21], [-6.15, 0.88, 16.33], [-7.36, 2.68, 16.28], [-6.12, 3.53, 17.87], [-8.69, 1.84, 17.75], [-9.91, 0.07, 17.78], [-6.38, 0.95, 19.35], [-8.49, 4.5, 19.05], [-7.52, 2.71, 19.25], [-3.5, 4.35, 7.25], [-1.43, 0.93, 7.26], [-2.46, 2.64, 7.11], [-1.21, 3.54, 8.63], [-3.71, 1.74, 8.64], [-4.92, 0.0, 8.57], [-1.22, 0.86, 10.17], [-3.71, 4.42, 10.17], [-2.46, 2.64, 10.16], [-3.7, 1.77, 11.69], [-1.22, 3.51, 11.69], [-2.46, 5.28, 11.69], [-1.21, 0.88, 13.22], [-3.71, 4.4, 13.22], [-4.92, 2.64, 13.22], [-1.22, 3.52, 14.75], [-3.7, 1.76, 14.75], [-2.45, 0.0, 14.76], [-3.72, 4.41, 16.26], [-1.21, 0.86, 16.31], [-2.45, 2.64, 16.29], [-1.16, 3.51, 17.81], [-3.73, 1.79, 17.81], [-4.95, 0.05, 17.92], [-1.33, 0.93, 19.39], [-3.48, 4.43, 19.16], [-2.45, 2.65, 19.27], [-18.27, 4.35, 7.25], [-16.2, 0.93, 7.26], [-17.23, 2.64, 7.11], [-15.98, 3.54, 8.63], [-18.48, 1.74, 8.64], [-0.0, 0.0, 8.57], [-15.99, 0.86, 10.17], [-18.48, 4.42, 10.17], [-17.23, 2.64, 10.16], [-18.47, 1.77, 11.69], [-15.99, 3.51, 11.69], [-17.23, 5.28, 11.69], [-15.98, 0.88, 13.22], [-18.48, 4.4, 13.22], [0.0, 2.64, 13.22], [-16.0, 3.51, 14.72], [-18.49, 1.76, 14.74], [-17.25, 5.28, 14.74], [-18.48, 4.41, 16.29], [-15.97, 0.86, 16.21], [-17.24, 2.62, 16.25], [-15.95, 3.47, 17.75], [-18.49, 1.77, 17.8], [-19.69, 5.28, 17.91], [-16.13, 0.84, 19.08], [-18.28, 4.35, 19.29], [-17.16, 2.6, 19.25], [-6.68, 0.51, 31.33], [-8.73, 3.89, 30.67], [-9.15, 1.28, 30.32], [-6.31, 2.65, 29.39], [-6.93, -0.03, 28.94], [-8.89, 2.64, 28.12], [-9.51, 0.0, 27.83], [-6.55, 1.34, 26.82], [-7.17, 3.94, 26.57], [-9.17, 1.26, 25.54], [-9.68, 3.88, 25.3], [-6.82, -0.03, 24.3], [-7.48, 2.51, 23.9], [-9.6, 5.13, 23.08], [-10.03, 2.47, 22.83], [-7.44, 3.37, 21.41], [-8.04, 0.79, 21.4], [-10.27, 4.01, 20.75], [-11.6, 1.83, 31.33], [-13.66, -0.07, 30.67], [-14.08, 2.6, 30.32], [-11.23, 3.97, 29.39], [-11.86, 1.29, 28.94], [-13.81, 3.96, 28.12], [-14.43, 1.32, 27.83], [-11.47, 2.66, 26.82], [-12.1, -0.01, 26.57], [-14.14, 2.67, 25.61], [-14.77, -0.02, 25.3], [-11.74, 1.25, 24.36], [-12.35, 3.85, 24.12], [-14.14, 1.35, 23.33], [-14.84, 3.88, 22.9], [-12.2, -0.05, 21.97], [-12.42, 2.58, 21.4], [-14.6, 0.75, 21.05], [-16.53, 3.15, 31.33], [-18.58, 1.25, 30.67], [-19.0, 3.92, 30.32], [-16.16, 0.01, 29.39], [-16.78, 2.61, 28.94], [-18.74, 0.0, 28.12], [-19.35, 2.64, 27.83], [-16.39, 3.97, 26.82], [-17.02, 1.31, 26.57], [-19.03, 4.0, 25.5], [0.02, 1.32, 25.22], [-16.69, 2.61, 24.23], [-17.32, 0.06, 23.9], [-19.13, 2.73, 23.19], [-0.24, 0.02, 22.56], [-17.34, 2.12, 21.35], [-16.85, 4.72, 21.45], [-19.82, 2.94, 20.83], [-1.76, 4.47, 31.33], [-3.81, 2.57, 30.67], [-4.23, -0.04, 30.32], [-1.39, 1.33, 29.39], [-2.01, 3.93, 28.94], [-3.97, 1.32, 28.12], [-4.58, 3.96, 27.83], [-1.62, 0.02, 26.82], [-2.25, 2.62, 26.57], [-4.24, 0.0, 25.53], [-4.88, 2.64, 25.21], [-1.96, 3.98, 24.21], [-2.54, 1.34, 23.94], [-4.55, 3.99, 23.01], [-5.14, 1.3, 22.69], [-2.56, 2.72, 21.57], [-2.82, 0.12, 21.5], [-5.02, 2.91, 20.55]], "largest_force_eV_per_A": 0.066}, "notes_on_the_results": {"warnings": ["The joined cell has rearranged, moving an atom of Ge in TiGe₂ by 1.7 Å, and another search could end elsewhere."]}, "run_times": ["structure search with the learned potential PET-MAD and D3 (180 atoms): 296 s on 16 vCPUs (AMD EPYC).", "r²SCAN+rVV10 relaxation of a slab in our DFT code, 3 runs (72 to 180 atoms): 233 to 1,477 s each on 16 vCPUs (AMD EPYC).", "r²SCAN+rVV10 single point of a slab in our DFT code (180 atoms): 165 s on 60 vCPUs (AMD EPYC).", "r²SCAN+rVV10 single point of a slab in our DFT code, 2 runs (72 to 108 atoms): 52 to 398 s each on 16 vCPUs (AMD EPYC, Intel Xeon)."]}